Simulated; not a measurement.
{"formula": "RbCu2(SO4)2(OH)·H2O", "space_group": "Cm", "property": "effective masses", "method": {"name": "r²SCAN without spin–orbit coupling or phonons, as the bare bands' conductivity masses, averaged over each edge's carriers at 300 K", "program": "The DFT code and BoltzTraP2 26.3.1"}, "notes": ["A carrier's mass is the harmonic mean over directions.", "The distance to the next band is the least at one k-point, among the states within 0.1 eV of the edge.", "The moments are held in their order, which a real crystal may have lost at 300 K. Another order, even of nearly the same energy, can halve or double a heavy mass.", "Values are capped at 50 mₑ. A heavier mass is only rough, and the interpolation's noise can make it far too light.", "Coordinates of k are in the reciprocal axes of the conventional cell.", "The remaining notes are on the crystal's structure and ground state.", "r²SCAN can choose the wrong magnetic order, or give one to a crystal that really has none."], "caution": "Some of these results are doubtful; see the notes after them.", "structure": {"cell": {"a": 9.086, "b": 6.29, "c": 7.872, "beta": 117.2}, "sites": [["Rb", "2a", 0.0003, 0, -0.0007], ["Cu", "4b", 0.2469, 0.2449, 0.5024], ["H", "2a", 0.1994, 0, 0.709], ["H", "2a", 0.795, 0, 0.2843], ["H", "2a", 0.9705, 0, 0.483], ["S", "2a", 0.4278, 0, 0.2229], ["S", "2a", 0.5713, 0, 0.7761], ["O", "2a", 0.1529, 0, 0.5705], ["O", "2a", 0.322, 0, 0.3202], ["O", "2a", 0.3297, 0, 0.0165], ["O", "2a", 0.6696, 0, 0.9828], ["O", "2a", 0.6779, 0, 0.6795], ["O", "2a", 0.8408, 0, 0.4233], ["O", "4b", 0.0354, 0.3052, 0.282], ["O", "4b", 0.4638, 0.1946, 0.7163]], "relaxed_in": "r²SCAN", "starting_structure": "a calculated one from the Materials Project"}, "values": {"electron_mass_mₑ": 37, "electron_masses_by_direction_mₑ": {"along b": 17, "along [101]": "over 50", "at 8° from [10−1]": "over 50"}, "electron_density_of_states_mass_mₑ": 24, "effective_density_of_conduction_states_at_300_K_per_cm3": 2.9e+21, "conduction_bottom_at": "zone-boundary point k = (0.5, 0.5, 0)", "distance_to_the_next_conduction_band_of_its_spin_eV": 3.35, "hole_mass_mₑ": 8.1, "hole_masses_by_direction_mₑ": {"along b": 5.3, "at 8° from a": 6.0, "at 8° from the normal to the ab plane": "over 50"}, "hole_density_of_states_mass_mₑ": 7.5, "effective_density_of_valence_states_at_300_K_per_cm3": 5.2e+20, "valence_top_at": "zone-boundary point k = (0, 0, 0.5)", "distance_to_the_next_valence_band_of_its_spin_eV": 0.3}, "ground_state": {"method": "r²SCAN", "program": "dft", "energy_above_hull_meV_per_atom": 0, "magnetic_order": "antiferromagnetic"}, "notes_on_the_results": {"notes": ["Electrons, whose edge lies at the zone-boundary point k = (0.5, 0.5, 0): 17.2 mₑ along b, 61 along [101] and 180 at 8° from [10−1], with a harmonic mean of 37.4. Their density-of-states mass, with all bands and valleys, is 24.0 mₑ. At the edge's own wavevector, the next band of its spin lies 5.06 eV higher. Among the states within 0.1 eV of the edge, that vertical distance falls to about 3.35 eV.", "Holes, whose edge lies at the zone-boundary point k = (0, 0, 0.5): 5.26 mₑ along b, 6.03 at 8° from a and 63 at 8° from the normal to the ab plane, with a harmonic mean of 8.07. Their density-of-states mass, with all bands and valleys, is 7.52 mₑ. At the edge's own wavevector, the next band of its spin lies 0.38 eV lower. Among the states within 0.1 eV of the edge, that vertical distance falls to about 0.30 eV.", "The gap of these bands, 1.51 eV, is well under HSE06's, 4.13, but HSE06 can overstate the gaps of such compounds, so either may be the nearer.", "The remaining notes are on the crystal's structure and ground state.", "Without a U, the gap in r²SCAN of a compound with moments on an open d shell can be several times too narrow."], "on_the_method": {"known_error": "We have no test on magnets or on bands as narrow as its electrons' and holes', whose masses depend strongly on the functional, and whose real carriers often hop as small polarons."}}, "run_times": {"this_property": ["r²SCAN single point with band energies, 5 runs (18 atoms, 192 k-points, spin-polarised): from 42 s (bands at 1 k-point) to 2.0 min (bands at 320 k-points) on 16 vCPUs (Intel Xeon), summing to 7.4 min.", "BoltzTraP2, band interpolation and Boltzmann transport (18 atoms, 6 bands, 396 irreducible k-points): 5 s on 4 vCPUs (Intel Xeon).", "Together these used 2.0 vCPU-hours."]}}